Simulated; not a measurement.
{"material": "amorphous SiO₂/largely crystalline HfO₂ with an oxide layer of Gd, at 10.9×10¹⁴ cations/cm²", "family": "thinner and thicker dipole layers between amorphous silica and largely crystalline hafnia", "design": {"dopant": "Gd", "codopant": null, "share": 50, "cations": 12}, "added_cations_1e14_per_cm2": {"Gd": 10.88}, "method": "Learned potentials made this structure. NEP89 quenched the two films, and PET-MAD relaxed them, and then, with every mass set to 25 u, melted the middle of the stack at 5000 K, held it at 3200 K for 4.5 ps, cooled it to 1400 K in 9 ps and then to 100 K, and relaxed it. r²SCAN in VASP at 420 eV (PAW, Γ point, dipole correction) then relaxed it for up to 12 steps, towards 0.12 eV/Å. Atoms tagged 0 stayed where the potentials put them, and those tagged 2 moved as one body. A threshold shift is the vacuum step of a blank, which is the same stack with a layer of HfO₂, less this stack's. The learned potential is poor for open 4f shells, so it melted Y in place of Gd, and only the DFT relaxation tells the two apart. There Gd is trivalent, with its 4f electrons held in the core, so their levels are left out of the gap. Our DFT code has no PAW file of Eu, Gd or Yb with 4f in the core, so VASP calculated these cells. The undoped ones are our DFT code's. The blank's layer has as many cations as this one. What HSE06 adds to the blank is taken from a blank with eight. No cell was tested for whether bonds still join the silica to the hafnia.", "check_against_measurements": "At this dose the method failed its check. With La, Al and Y, mean shifts from the blank were 0.37 V off, where predicting no shift gives 0.29, though the three came out in the measured order. From the stack with no layer, which wasn't the check's zero, they were 0.20 V off. The measured values were interpolated or scaled from other doses, and the other elements and quantities are unchecked at this one. Measured with Gd alone, in other stacks: about −0.35 V from a cap of unknown dose, though +0.11 V without the gate's silicon overlayer (Caraveo-Frescas et al., Applied Physics Letters, 2012).", "limits": "There is no silicon channel, gate metal or fixed charge, and the layer was put at the interface by hand. The potentials have no explicit long-range electrostatics. PET-MAD's energies favour large dipoles more than r²SCAN's do, so it probably exaggerates differences between layers. The slab's free faces can set its gap. The melt's height is fixed by an assumed volume for each oxide, which the added thickness mostly repeats.", "note": "This is one small glass. Its step scatters from glass to glass by 0.6 to 1.2 V, depending on the layer, so only the mean of many is a prediction. A state's shares are of its weight inside VASP's PAW spheres, and another division would give other shares.", "zero_of_the_shifts": "The blank only adds HfO₂ to HfO₂, which should shift nothing, yet its vacuum step lies 0.41 ± 0.05 V from that of the stack with no layer, for an unknown cause. So the zero of these shifts is unsure by about that much, and those from the blank were mostly more negative than the measured ones.", "threshold_shift_of_all_cells_V": {"mean": -0.701, "standard_error": 0.078, "cells": 128, "mean_from_the_stack_with_no_layer": -0.291}, "r2SCAN": {"vacuum_step_hafnia_less_silica_eV": -1.069, "slab_gap_eV": 3.991, "highest_filled_state_shares": {"O": 0.89, "Si": 0.0, "Hf": 0.02, "Gd": 0.09}, "lowest_empty_state_shares": {"O": 0.15, "Si": 0.0, "Hf": 0.85, "Gd": 0.0}, "threshold_shift_V": -0.587, "largest_force_left_eV_per_angstrom": 0.248, "dopants": {"Gd": {"effective_coordination_number": 5.62, "oxygen_bond_angstrom": 2.312, "share_of_its_oxygens_on_Si": 0.32, "share_of_its_oxygens_on_Hf": 0.57}}, "Si_O_Si_bridges": 42, "oxygens_on_one_Si": 12, "O_O_bonds": 0}, "structure_from_the_learned_potentials": {"cell_angstrom": [10.5, 10.5, 31.0], "elements": "O O O O O O O O Si O Si O O O Si O Si O O Si O Si O O Si Si Si O O O Si O O O Si O Si O O O Si O O O O O O O O Si Si Si Si O Si O O O O Si O O Si O Si O Si O O O Si Si Hf O O Hf Hf O O O O Hf O O O O O Hf O Hf O O O O Hf O O Hf O Hf O Hf O O O O O O Hf O O O O Hf Hf Hf O Hf O O Hf O O O Hf O Hf O O O Hf Hf O O Hf O Hf O O O Hf O Hf O O Gd O O O Gd Gd O Gd Gd O Gd O O O O O Gd O Gd Gd Gd O O O Gd Gd O O O", "tags": "001010101101101100101000000111100101010101101000101000101111001110101011212122221212212111121121211212122211222212112122112122122122112111121211111111111111111111111111111111", "positions_angstrom": [[5.346, 7.885, 5.729], [6.791, 5.822, 6.129], [8.347, 1.913, 16.273], [0.037, 2.566, 6.945], [6.039, 5.879, 12.533], [3.437, 4.273, 8.364], [8.312, 4.617, 12.319], [1.665, 0.792, 5.976], [5.132, 1.074, 13.893], [6.906, 1.807, 10.341], [1.586, 2.216, 6.739], [7.186, 4.977, 10.049], [10.152, 9.343, 12.041], [2.336, 8.826, 7.475], [7.829, 0.56, 9.79], [1.87, 3.25, 10.382], [7.77, 0.373, 6.577], [4.191, 5.452, 6.105], [5.745, 3.571, 11.779], [1.474, 7.513, 7.951], [5.002, 1.188, 12.237], [8.383, 5.905, 6.399], [7.542, 0.557, 8.173], [5.347, 9.317, 7.925], [9.937, 8.491, 6.189], [5.214, 8.133, 9.04], [2.143, 9.734, 6.114], [0.293, 3.952, 12.411], [8.048, 7.819, 12.341], [6.353, 7.782, 10.136], [0.175, 0.008, 11.012], [5.153, 6.782, 8.124], [8.458, 3.424, 8.264], [2.514, 2.808, 13.018], [2.932, 2.97, 9.179], [1.467, 9.876, 10.261], [5.375, 6.476, 6.527], [9.904, 7.656, 14.255], [8.534, 5.994, 8.024], [3.905, 8.593, 9.868], [9.028, 3.075, 6.766], [0.002, 1.655, 14.945], [9.805, 4.813, 10.098], [8.937, 9.77, 6.278], [10.259, 6.529, 12.04], [9.098, 7.178, 5.652], [3.725, 9.862, 5.673], [1.899, 6.135, 7.172], [9.461, 0.562, 10.038], [8.52, 4.809, 9.134], [6.773, 8.562, 11.525], [2.922, 4.879, 6.933], [5.168, 9.394, 6.296], [10.449, 7.977, 7.643], [9.69, 0.955, 16.226], [0.84, 8.941, 5.41], [7.361, 9.902, 10.809], [0.624, 1.357, 11.832], [9.413, 9.91, 15.84], [1.414, 2.791, 11.883], [6.382, 10.398, 5.863], [2.355, 1.893, 8.125], [9.659, 7.948, 12.692], [4.275, 2.337, 9.914], [5.452, 2.136, 11.015], [8.192, 1.866, 6.069], [2.41, 8.511, 10.515], [2.261, 3.598, 6.141], [1.683, 7.364, 9.551], [8.988, 4.465, 5.914], [9.815, 5.031, 11.686], [6.77, 4.832, 11.599], [3.984, 2.484, 25.165], [1.987, 0.78, 21.762], [2.695, 4.237, 25.535], [0.11, 8.38, 16.319], [1.318, 4.236, 24.065], [0.196, 9.486, 23.769], [7.976, 5.979, 23.575], [7.97, 9.481, 23.574], [4.486, 2.384, 14.748], [3.981, 9.484, 25.166], [6.822, 7.718, 21.934], [5.449, 5.985, 23.767], [5.135, 7.734, 25.586], [10.15, 8.349, 18.238], [2.722, 9.484, 23.583], [2.928, 2.683, 21.441], [1.894, 2.797, 19.718], [9.049, 5.127, 17.268], [4.22, 4.216, 17.889], [7.94, 7.733, 25.527], [10.484, 1.014, 17.612], [9.934, 9.833, 20.732], [1.318, 7.737, 24.067], [6.463, 6.008, 19.74], [2.69, 0.734, 25.537], [2.835, 9.389, 21.412], [6.673, 4.059, 14.717], [3.986, 5.984, 25.163], [9.845, 2.331, 20.484], [6.57, 4.236, 24.06], [9.217, 7.495, 21.244], [10.381, 7.737, 25.59], [5.137, 4.235, 25.588], [2.692, 7.737, 25.539], [2.729, 1.47, 17.216], [1.307, 6.078, 19.997], [9.229, 9.484, 25.158], [2.726, 5.988, 23.582], [0.199, 2.487, 23.769], [5.445, 9.486, 23.77], [7.125, 2.383, 19.772], [9.231, 2.485, 25.159], [5.938, 0.727, 19.812], [2.368, 3.362, 17.675], [5.132, 0.736, 25.59], [0.152, 4.248, 20.096], [7.939, 0.737, 25.523], [10.379, 0.735, 25.587], [0.251, 7.926, 20.005], [7.158, 0.727, 21.881], [7.942, 4.238, 25.536], [6.749, 4.187, 21.843], [6.562, 0.736, 24.058], [7.973, 2.493, 23.575], [8.185, 9.327, 21.491], [0.202, 5.987, 23.774], [10.384, 4.234, 25.589], [7.075, 9.518, 19.851], [1.316, 0.736, 24.065], [9.231, 5.983, 25.161], [7.838, 6.59, 16.571], [1.968, 9.081, 16.268], [6.565, 7.736, 24.057], [1.868, 9.317, 19.617], [2.651, 6.023, 21.499], [5.432, 0.822, 17.914], [3.906, 7.584, 21.383], [2.724, 2.482, 23.583], [7.942, 5.918, 21.216], [5.446, 2.486, 23.77], [8.147, 2.637, 21.482], [9.254, 4.428, 21.641], [0.35, 4.025, 18.042], [0.992, 5.321, 14.759], [1.452, 7.87, 21.927], [7.111, 4.222, 17.581], [2.536, 8.226, 12.069], [3.912, 8.091, 13.726], [5.525, 7.947, 20.013], [6.677, 1.196, 14.346], [5.745, 6.104, 17.174], [3.494, 9.77, 17.747], [4.717, 7.928, 17.977], [7.522, 6.168, 14.428], [5.374, 6.49, 15.078], [1.486, 4.224, 21.941], [9.284, 4.605, 15.154], [0.239, 6.343, 16.5], [2.12, 3.716, 15.735], [6.232, 2.428, 16.481], [4.073, 10.412, 14.4], [0.569, 0.804, 19.575], [2.303, 1.569, 14.976], [4.546, 4.584, 13.919], [4.613, 2.058, 20.652], [9.141, 5.514, 19.36], [3.888, 4.554, 21.043], [8.483, 2.778, 14.243], [5.594, 3.986, 19.732], [2.899, 6.043, 13.988], [4.351, 9.921, 20.167], [5.624, 8.714, 12.593]]}, "structure_after_r2SCAN": {"cell_angstrom": [10.5, 10.5, 31.0], "elements": "O O O O O O O O Si O Si O O O Si O Si O O Si O Si O O Si Si Si O O O Si O O O Si O Si O O O Si O O O O O O O O Si Si Si Si O Si O O O O Si O O Si O Si O Si O O O Si Si Hf O O Hf Hf O O O O Hf O O O O O Hf O Hf O O O O Hf O O Hf O Hf O Hf O O O O O O Hf O O O O Hf Hf Hf O Hf O O Hf O O O Hf O Hf O O O Hf Hf O O Hf O Hf O O O Hf O Hf O O Gd O O O Gd Gd O Gd Gd O Gd O O O O O Gd O Gd Gd Gd O O O Gd Gd O O O", "tags": "001010101101101100101000000111100101010101101000101000101111001110101011212122221212212111121121211212122211222212112122112122122122112111121211111111111111111111111111111111", "positions_angstrom": [[5.346, 7.885, 5.729], [6.791, 5.822, 6.129], [8.47, 2.325, 16.087], [0.037, 2.566, 6.945], [5.948, 6.042, 12.297], [3.437, 4.273, 8.364], [8.274, 4.806, 12.203], [1.665, 0.792, 5.976], [5.272, 1.316, 13.902], [6.891, 1.853, 10.327], [1.586, 2.216, 6.739], [7.145, 4.968, 9.959], [10.196, 9.403, 11.688], [2.336, 8.826, 7.475], [7.868, 0.66, 9.759], [1.827, 3.336, 10.31], [7.77, 0.373, 6.577], [4.191, 5.452, 6.105], [5.746, 3.626, 11.747], [1.474, 7.513, 7.951], [4.994, 1.235, 12.254], [8.383, 5.905, 6.399], [7.542, 0.557, 8.173], [5.347, 9.317, 7.925], [9.937, 8.491, 6.189], [5.214, 8.133, 9.04], [2.143, 9.734, 6.114], [0.186, 3.933, 12.334], [8.183, 7.857, 12.181], [6.409, 7.869, 10.09], [0.247, 0.144, 10.796], [5.153, 6.782, 8.124], [8.458, 3.424, 8.264], [2.551, 2.98, 12.888], [2.932, 2.97, 9.179], [1.517, 10.032, 9.992], [5.375, 6.476, 6.527], [10.158, 8.035, 14.027], [8.534, 5.994, 8.024], [3.923, 8.593, 9.871], [9.028, 3.075, 6.766], [0.004, 1.969, 14.59], [9.824, 4.888, 10.051], [8.937, 9.77, 6.278], [10.372, 6.548, 12.05], [9.098, 7.178, 5.652], [3.725, 9.862, 5.673], [1.899, 6.135, 7.172], [9.503, 0.786, 9.927], [8.52, 4.809, 9.134], [6.876, 8.65, 11.453], [2.922, 4.879, 6.933], [5.168, 9.394, 6.296], [10.449, 7.977, 7.643], [9.742, 1.313, 15.931], [0.84, 8.941, 5.41], [7.503, 9.974, 10.773], [0.731, 1.386, 11.738], [9.391, 10.274, 15.587], [1.405, 2.864, 11.811], [6.382, 10.398, 5.863], [2.355, 1.893, 8.125], [9.8, 8.083, 12.481], [4.247, 2.338, 9.938], [5.443, 2.175, 11.022], [8.192, 1.866, 6.069], [2.399, 8.668, 10.43], [2.261, 3.598, 6.141], [1.672, 7.436, 9.564], [8.988, 4.465, 5.914], [9.814, 5.104, 11.629], [6.7, 4.919, 11.498], [4.454, 3.176, 24.752], [2.404, 1.462, 21.37], [3.165, 4.929, 25.122], [0.265, 8.872, 15.951], [1.789, 4.928, 23.653], [0.666, 10.178, 23.356], [8.446, 6.671, 23.162], [8.441, 10.173, 23.161], [4.551, 2.628, 14.637], [4.451, 10.176, 24.753], [7.287, 8.412, 21.55], [5.92, 6.677, 23.355], [5.605, 8.426, 25.174], [10.517, 8.894, 17.89], [3.193, 10.176, 23.17], [3.332, 3.367, 21.064], [2.276, 3.513, 19.37], [9.228, 5.678, 16.972], [4.544, 4.711, 17.463], [8.411, 8.425, 25.114], [10.752, 1.398, 17.153], [10.403, 10.49, 20.325], [1.788, 8.429, 23.654], [6.868, 6.67, 19.42], [3.16, 1.426, 25.124], [3.242, 10.062, 21.04], [6.683, 4.417, 14.512], [4.456, 6.676, 24.75], [10.252, 2.975, 20.082], [7.04, 4.928, 23.648], [9.635, 8.153, 20.787], [10.851, 8.429, 25.178], [5.607, 4.927, 25.175], [3.163, 8.429, 25.126], [2.878, 2.011, 17.111], [1.669, 6.728, 19.599], [9.699, 10.176, 24.745], [3.196, 6.68, 23.169], [0.669, 3.178, 23.356], [5.915, 10.178, 23.358], [7.526, 2.992, 19.394], [9.701, 3.177, 24.746], [6.336, 1.362, 19.521], [2.651, 3.958, 17.333], [5.602, 1.428, 25.177], [0.53, 4.896, 19.734], [8.409, 1.429, 25.11], [10.85, 1.427, 25.174], [0.704, 8.616, 19.634], [7.592, 1.397, 21.498], [8.412, 4.93, 25.123], [7.192, 4.846, 21.455], [7.032, 1.428, 23.645], [8.443, 3.185, 23.162], [8.651, 9.992, 21.083], [0.672, 6.679, 23.361], [10.854, 4.926, 25.176], [7.534, 10.208, 19.466], [1.786, 1.428, 23.652], [9.701, 6.675, 24.748], [8.009, 7.106, 16.239], [2.067, 9.71, 15.728], [7.035, 8.428, 23.644], [2.34, 9.959, 19.203], [3.027, 6.691, 21.095], [5.674, 1.313, 17.662], [4.275, 8.226, 20.976], [3.194, 3.174, 23.17], [8.375, 6.576, 20.842], [5.917, 3.178, 23.357], [8.578, 3.291, 21.083], [9.683, 5.075, 21.29], [0.659, 4.566, 17.689], [1.007, 5.73, 14.466], [1.859, 8.531, 21.541], [7.346, 4.796, 17.332], [2.472, 8.613, 12.013], [3.943, 8.41, 13.668], [5.948, 8.628, 19.66], [6.837, 1.594, 14.154], [5.908, 6.652, 16.908], [3.868, 10.332, 17.186], [4.949, 8.495, 17.672], [7.506, 6.476, 14.146], [5.378, 6.849, 14.843], [1.892, 4.906, 21.562], [9.331, 5.011, 14.925], [0.395, 6.838, 16.214], [2.332, 4.132, 15.388], [6.372, 2.996, 16.294], [4.388, 10.627, 14.64], [1.036, 1.474, 19.1], [2.286, 1.813, 14.89], [4.451, 4.818, 13.819], [5.012, 2.73, 20.314], [9.438, 6.041, 19.013], [4.254, 5.228, 20.638], [8.576, 3.091, 13.977], [6.016, 4.629, 19.402], [2.933, 6.399, 13.73], [4.845, 10.601, 20.053], [5.799, 8.84, 12.584]]}, "run_times": ["melt and quench of 2 cells with the learned potential PET-MAD, 64 runs (174 atoms): 2,160 to 6,438 s each on 4 vCPUs (AMD EPYC, Intel Xeon).", "r²SCAN relaxation in VASP, 128 runs (174 atoms): 1,332 to 7,507 s each on 16 vCPUs (AMD EPYC, Intel Xeon).", "HSE06 single point in VASP, 4 runs (174 atoms): 1,498 to 1,744 s each on 16 vCPUs (AMD EPYC)."]}